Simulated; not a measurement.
{"formula": "V2O5", "space_group": "P2_1/m", "property": "point defect", "of": {"defect": "C on O's site", "site": ["O", "2e", 0.6765, 0.25, 0.0038]}, "method": {"name": "DD-RSH-CAM supercell at one k-point, with the atoms held where r²SCAN+rVV10 left them after a search in PBEsol, and corrected for its size", "program": "VASP 6.6.1, with our DFT code for the band gap and the permittivities, and pydefect 0.10.1 for the correction", "known_error": "Four deep acceptors' levels were 0.4 to 1.2 eV deeper than measured."}, "notes": ["VASP then ran DD-RSH-CAM on four of the defect's structures and on the perfect cell, with the atoms held. Those are the states that were stable in r²SCAN or might become so, and the hybrid hasn't tested any other charge. The valence-band top is the perfect cell's highest level, moved by r²SCAN's step from its k-point to the true top, and the gap of 3.8 eV is DD-RSH-CAM's by our DFT code. DD-RSH-CAM's share of exact exchange falls from 100% at short range to 16% at long range, which is the inverse of the crystal's electronic permittivity, and is half way between at 0.3 Å. Where a band edge is made of d levels whose shell isn't full, DD-RSH-CAM's gap can be far too wide: by 1 to 3 eV in the monoxides from MnO to NiO (Liu et al., 2020, J. Phys.: Condens. Matter 32, 015502). In our tests it is 0.7 eV too wide in TiO₂, whose shell is empty, and in LiCoO₂, whose cobalt has no moment, it is 6.5 eV where HSE06 gives 4.2.", "The remaining notes are on the crystal's structure and ground state.", "The measured crystal that matches it was made under high pressure, and may be only metastable at normal pressure.", "A real form can lie above another if it is made at high pressure or temperature. DFT can also misrank two forms, as r²SCAN puts rutile above anatase, and hcp Co above bcc.", "The gap in r²SCAN+rVV10 is typically 20 to 30% too narrow, by our tests."], "caution": "Some of these results are doubtful; see the notes after them.", "structure": {"cell": {"a": 6.261, "b": 3.537, "c": 7.043, "beta": 90.46}, "sites": [["V", "2e", 0.1953, 0.25, 0.4002], ["V", "2e", 0.742, 0.25, 0.2181], ["O", "2e", 0.0369, 0.25, 0.1983], ["O", "2e", 0.261, 0.25, 0.6958], ["O", "2e", 0.4397, 0.25, 0.3242], ["O", "2e", 0.6765, 0.25, 0.0038], ["O", "2e", 0.8542, 0.25, 0.5325]], "relaxed_in": "r²SCAN+rVV10", "starting_structure": "a measured one from the Crystallography Open Database"}, "values": {"stable_charges": null, "transition_levels": null}, "ground_state": {"method": "r²SCAN+rVV10", "program": "our DFT code", "energy_above_hull_meV_per_atom": 16, "magnetic_order": "none"}, "notes_on_the_results": {"notes": ["Charges from +4 to −2 were calculated, in a supercell of 84 atoms whose images lie 10.0 Å apart. There, at one mean-value k-point, away from Γ, VASP relaxed 27 defect structures with PBEsol, and then, with r²SCAN+rVV10, the best at each charge that the defect held. A relaxation stops, often at its first step in the second functional, once it is predicted to gain under 4 meV more in the first or 8 meV in the second, and that gain is counted. One that runs out of steps may have up to 50 meV left. The size correction (after Kumagai and Oba) uses a static permittivity of 6 to 48 by axis. Of three sites it is on the one that is lowest at a charge of −2, by 2.83 and 3.00 eV in PBEsol. Its other charges were started only there, and on another site its levels may differ. Of the five sites that O has, only three were calculated.", "Its levels in DD-RSH-CAM aren't settled, since not every run finished soundly.", "Counting from the valence-band top, the study from r²SCAN+rVV10's energies, in HSE06's gap of 2.9 eV, has (+4/+3) at 0.87 eV; (+3/0) unsettled at 2.41 eV. That puts (+4/+3) 2.03 eV below HSE06's conduction-band bottom. Not all of that study's levels are settled.", "These further numbers aren't settled. By DD-RSH-CAM's own states, at +4 and +3, the charge is +3 throughout the gap.", "The remaining notes are on the crystal's structure and ground state.", "The crystal lies 16 meV per atom above another structure of this formula, one from our own calculations in space group P4/n."]}, "run_times": {"this_property": ["Our DFT code, r²SCAN DFPT permittivity and Born charges with their ground state (14 atoms, 96 k-points, further k-points of its own for the field's response): 10 s on 16 vCPUs (AMD EPYC).", "Our DFT code, RPA@r²SCAN dielectric matrix at one q-point with its ground state (14 atoms, 4 k-points, 651 empty bands, 150 eV screening cutoff): 14 s on 16 vCPUs (AMD EPYC).", "Our DFT code, DD-RSH-CAM single point (14 atoms, 72 k-points): 51 s on 16 vCPUs (AMD EPYC).", "Our DFT code, DD-RSH-CAM's screened stand-in single point with band energies (14 atoms, 72 k-points, bands at 6 k-points): 1.8 min on 16 vCPUs (AMD EPYC).", "Our DFT code, r²SCAN single point, 2 runs (14 atoms): 8 s (60 k-points) and 17 s (252 k-points) on 4 vCPUs.", "Our DFT code, r²SCAN single point with band energies (14 atoms, 60 k-points, bands at 137 k-points): 7 s on 16 vCPUs (AMD EPYC).", "Our DFT code, r²SCAN single point with band energies, 4 runs (14 atoms): from 6 s (60 k-points, bands at 10 k-points) to 11 s (108 k-points, bands at 4 k-points) on 4 vCPUs, summing to 37 s.", "Our DFT code, HSE06 single point with band energies (14 atoms, 72 k-points, bands at 6 k-points): 93 s on 16 vCPUs (AMD EPYC).", "Our DFT code, r²SCAN DFPT Γ-point phonons, permittivity and Born charges with their ground state (14 atoms, 96 k-points, further k-points of its own for the field's response): 23 s on 16 vCPUs (AMD EPYC).", "pydefect, finite-size charge corrections, 27 runs: 2 to 3 s each on 4 vCPUs, summing to 71 s.", "Its runs, timed or not, include those on the perfect crystal, and the semilocal search for the defect's structures."]}}